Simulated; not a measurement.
{"formula": "BaGa2Ge2O8", "space_group": "P2_1/c", "property": "relaxed structure and ground state", "method": {"name": "r²SCANh", "program": "dft", "in_general": "The crystal is relaxed with density functional theory in a plane-wave PAW code, using r²SCANh, a hybrid of r²SCAN with a tenth of exact exchange, with spin. DFT starts from a learned potential's guess (PET-MAD or PET-OMat) where that lies near the starting structure, and from the starting structure too where the guess goes far. A few collinear magnetic orders are tried wherever a moment survives, and the relaxation keeps the starting symmetry unless such an order lowers it. All this is at 0 K, for perfectly ordered crystals, without zero-point energy, spin–orbit coupling, a Hubbard U or long-range dispersion forces. Here r²SCAN relaxes each crystal first and searches its magnetic orders. r²SCANh then relaxes it again on a coarser k-mesh, and its energy is corrected to the usual mesh by the change that r²SCAN shows between the two. That leaves an error of about 2 meV per atom in an insulator, and up to 20 in a metal. Where both functionals give a crystal no moments and a gap of over 0.15 eV, and r²SCAN shows that the coarser mesh displaces its structure, that is corrected in the same way."}, "structure": {"cell": {"a": 8.784, "b": 9.927, "c": 9.354, "beta": 90.34}, "sites": [["Ba", "4e", 0.2498, 0.088, 0.1091], ["Ga", "4e", 0.0711, 0.6921, 0.0611], ["Ga", "4e", 0.4327, 0.0794, 0.7293], ["Ge", "4e", 0.063, 0.083, 0.7357], ["Ge", "4e", 0.4387, 0.6963, 0.0644], ["O", "4e", 0.0056, 0.0772, 0.3033], ["O", "4e", 0.058, 0.6336, 0.6257], ["O", "4e", 0.0625, 0.1911, 0.5903], ["O", "4e", 0.2446, 0.0872, 0.8133], ["O", "4e", 0.2608, 0.6443, 0.0071], ["O", "4e", 0.4306, 0.1903, 0.5754], ["O", "4e", 0.4418, 0.6364, 0.6237], ["O", "4e", 0.4929, 0.0896, 0.3002]], "relaxed_in": "r²SCANh", "starting_structure": "a measured one from the Crystallography Open Database", "before_relaxation": {"space_group": "P2_1/c", "cell": {"a": 8.77, "b": 9.903, "c": 9.349, "beta": 90.36}, "sites": [["Ba", "4e", 0.2498, 0.0882, 0.1088], ["Ga", "4e", 0.07, 0.6933, 0.0609], ["Ga", "4e", 0.433, 0.0795, 0.7306], ["Ge", "4e", 0.0633, 0.0821, 0.7352], ["Ge", "4e", 0.4376, 0.6963, 0.0633], ["O", "4e", 0.0068, 0.0789, 0.3026], ["O", "4e", 0.058, 0.6343, 0.6239], ["O", "4e", 0.0625, 0.1928, 0.589], ["O", "4e", 0.2442, 0.0867, 0.8146], ["O", "4e", 0.2581, 0.6471, 0.0056], ["O", "4e", 0.4311, 0.1907, 0.5769], ["O", "4e", 0.442, 0.6352, 0.6218], ["O", "4e", 0.4938, 0.0883, 0.301]]}}, "values": {"volume_Å3_per_atom": 15.69, "density_g_per_cm3": 4.48, "formation_energy_eV_per_atom": -2.234, "band_gap_eV": 5.09, "least_direct_gap_eV": 5.09, "magnetic_order": "none"}, "measured": ["Measured at an unlisted temperature: a = 8.770 Å, b = 9.903 Å, c = 9.349 Å and β = 90.36° (Calleri and Gazzoni, Acta Crystallographica B 32, 1196, 1976; COD 2106905). The relaxed volume is 0.5% larger. In the measured cell, the relaxed fractional coordinates put every atom within 0.04 Å of its measured place."], "notes_on_the_results": {"notes": ["Relaxed BaGa₂Ge₂O₈: space group P2_1/c, 52 atoms in the primitive cell, 15.69 Å³ per atom, 4.48 g/cm³", "Neighbours: Ba has 7 O at 2.73 to 2.82 Å [2 more O at 3.50 to 3.52 Å]. Ga1 and Ga2 have 4 O at 1.81 to 1.85 Å [GaO₄ tetrahedron, angles 100 to 116°]. Ge1 and Ge2 have 4 O at 1.73 to 1.75 Å [GeO₄ tetrahedron, angles 102 to 115°]. O1, O2, O3, O4, O6, O7 and O8 have 1 Ge at 1.73 to 1.75 Å, 1 Ga at 1.81 to 1.85 Å (Ge–O–Ga 122 to 130°) and 1 Ba at 2.73 to 2.82 Å. O5 has 1 Ge at 1.73 Å and 1 Ga at 1.81 Å (Ge–O–Ga 132°). The shortest Ga–Ge distance is 3.14 Å, Ba–Ge 3.55 Å and Ba–Ga 3.57 Å.", "Formation energy: −2.234 eV per atom, from bcc Ba (space group Im-3m), α-Ga (space group Cmce), Ge (space group Fd-3m) and O₂ molecules.", "Magnetism: no moments.", "r²SCAN had relaxed the crystal to 15.78 Å³ per atom.", "Band gap (r²SCANh): 5.09 eV, direct, at Γ. On this structure r²SCAN's gap is 4.18 eV, and direct."]}, "run_times": {"this_calculation": ["The learned potential PET-MAD, first guess at the structure, which DFT may not use (52 atoms): 20 s on 4 vCPUs (AMD EPYC).", "r²SCAN single point, 3 runs (52 atoms): from 20 s (54 k-points) to 44 s (16 k-points, spin-polarised) on 16 vCPUs, summing to 85 s.", "r²SCAN single point (52 atoms, 4 k-points): 17 s on 4 vCPUs (Intel Xeon).", "r²SCAN relaxation (52 atoms, 16 k-points, 5 steps): 51 s on 16 vCPUs (Intel Xeon).", "r²SCANh relaxation (52 atoms, 4 k-points, 4 steps): 23 s on 32 vCPUs (AMD EPYC).", "r²SCAN single point with band energies, 2 runs (52 atoms, 16 k-points): 19 s (bands at 5 k-points) and 75 s (bands at 59 k-points) on 16 vCPUs (Intel Xeon).", "r²SCANh single point with band energies (52 atoms, 8 k-points, bands at 1 k-point): 29 s on 32 vCPUs (AMD EPYC).", "Together these used 92 vCPU-minutes."]}}